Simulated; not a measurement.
{"formula": "CaLaCuGaO5", "space_group": "Cm", "property": "magnetic ordering temperature, exchange couplings and magnons", "method": {"name": "r²SCAN linear response, with a classical Monte Carlo", "program": "The DFT code and UppASD 6.0.2", "known_error": "On insulators it came within a fifth of the measured ordering temperature for 10 of 16 in our first test, but within a quarter for only 3 of 11 in a second, where it gave 0.5 to 5 times the measured one."}, "notes": ["These values belong to the calculated collinear order, which may well not be the real one, and another order would have others.", "The spins are turned slightly, with all the electrons free to relax, and the energy is mapped on E = −Σ J e·e over pairs of unit vectors, so a positive J favours parallel spins.", "The magnons are from linear spin-wave theory without anisotropy.", "The response is on a k-mesh of 90 points, with 192 empty bands and a smearing of 0.05 eV.", "The response leaves out the U with which the crystal was relaxed.", "The Curie–Weiss temperature is much rougher than an ordering temperature, and can have the wrong sign where couplings compete.", "A coupling's neighbours are the number of such pairs that an atom of its first site has, on average.", "With the same couplings, quantum spins S would have mean-field and Curie–Weiss temperatures (S + 1)/S times as large as these classical ones.", "On Cu, r²SCAN's magnons are probably too high, as Sr₂CuO₂Cl₂'s are by over half.", "The remaining notes are on the crystal's structure and ground state.", "In our tests on ten oxides and oxychlorides of divalent Cu, the gap in r²SCAN with a U missed measured ones by 0.4 eV on average, and was from 1.0 too narrow to 0.4 too wide.", "r²SCAN+U can choose the wrong magnetic order, or give one to a crystal that really has none."], "caution": "Some of these results are doubtful; see the notes after them.", "structure": {"cell": {"a": 7.653, "b": 16, "c": 5.309, "beta": 133.71}, "sites": [["Ca", "4b", 0, 0.1413, 0], ["La", "4b", 0.0457, 0.3537, 0.0386], ["Cu", "4b", 0.0263, 0.2491, 0.5171], ["Ga", "2a", 0.0871, 0, 0.6132], ["Ga", "2a", 0.4597, 0, 0.4795], ["O", "2a", 0.1472, 0, 0.0244], ["O", "2a", 0.4038, 0, 0.7813], ["O", "4b", 0.0996, 0.4003, 0.5481], ["O", "4b", 0.2712, 0.2406, 0.0155], ["O", "4b", 0.2774, 0.241, 0.518], ["O", "4b", 0.459, 0.4002, 0.3977]], "relaxed_in": "r²SCAN+U (U = 3 eV on Cu)", "starting_structure": "a calculated one from the Alexandria database"}, "values": {"neel_temperature_K": 252, "mean_field_temperature_K": 455, "curie_weiss_temperature_K": -244, "model_keeps_the_order": true, "magnon_bandwidth_meV": 487, "fastest_magnon_speed_km_per_s": 170, "slowest_magnon_speed_km_per_s": 17, "mean_spins_with_what_they_induce_μB": {"Cu": 0.64}, "chief_couplings": [{"pair": "Cu–Cu", "distance_Å": 3.83, "neighbours": 4, "spins": "opposed", "J_meV": -20.1}, {"pair": "Cu–Cu", "distance_Å": 5.31, "neighbours": 2, "spins": "parallel", "J_meV": 7.7}, {"pair": "Cu–Cu", "distance_Å": 5.53, "neighbours": 2, "spins": "parallel", "J_meV": 8.4}, {"pair": "Cu–Cu", "distance_Å": 7.65, "neighbours": 2, "spins": "parallel", "J_meV": -1.6}, {"pair": "Cu–Cu", "distance_Å": 7.68, "neighbours": 2, "spins": "parallel", "J_meV": -1.7}, {"pair": "Cu–Cu", "distance_Å": 8.72, "neighbours": 2, "spins": "opposed", "J_meV": -1.7}, {"pair": "Cu–Cu", "distance_Å": 11.06, "neighbours": 2, "spins": "parallel", "J_meV": 0.41}, {"pair": "Cu–Cu", "distance_Å": 11.06, "neighbours": 4, "spins": "opposed", "J_meV": -0.01}]}, "ground_state": {"method": "r²SCAN+U", "program": "dft", "energy_above_hull_meV_per_atom": 40, "magnetic_order": "antiferromagnetic"}, "notes_on_the_results": {"notes": ["In this calculation it is an insulator.", "All of one atom's couplings add up to: Cu +118 meV. In such a sum each counts as positive where it favours this order. The model fades them out between 7 and 14 Å, and each sum is of the faded ones, though the chief couplings are given whole. In the model, parallel spins lie 90 meV per spin above this order, with the structure held.", "In the model this order is stable against every small turn, so no spiral, canting or other order lies lower.", "In one direction its order has next to no stiffness, since its layers or chains are hardly coupled or since couplings cancel, and a lone layer or chain of such spins never quite orders. So the Monte Carlo's figure is only an estimate: the temperature at which the order spreads across the finite sample that was simulated, or across one of its layers. Whether and where the real crystal orders would depend on its anisotropy and on quantum fluctuations, which are left out."]}, "run_times": {"this_property": ["r²SCAN single point (18 atoms, 75 k-points, spin-polarised, light settings): 31 s on 16 vCPUs (AMD EPYC).", "r²SCAN single point with exchange couplings (18 atoms, 90 k-points, spin-polarised): 6.0 min on 16 vCPUs (AMD EPYC).", "UppASD, classical Heisenberg Monte Carlo temperature scan with the model's ground state and spin waves (2 spins and 94 couplings per cell, supercells of some thousands of spins): 35 s on 16 vCPUs (AMD EPYC).", "Together these used 1.9 vCPU-hours."]}}